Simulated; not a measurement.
{"formula": "Li2CN2", "space_group": "I4/mmm", "property": "doping limits", "method": {"name": "r²SCAN supercells of the charged native defects, at one k-point, corrected for their size, and set against HSE06's band edges", "program": "VASP 6.6.1, with our DFT code for the band edges and the permittivity, and pydefect 0.10.1 for the correction", "known_error": "Where two crystals' limits differed by 0.75 eV or more, the one with the lower value had reached the higher measured carrier density in 26 of 26 p-type pairs, mostly against three oxides, and 36 of 47 n-type ones, and in wide gaps the limits can be too hopeful by 0.7 eV or more."}, "notes": ["The limits are from vacancies of Li, C and N; the vacancy of a whole CN₂ ion; interstitial Li, C and N; the antisites N on Li, N on C, Li on N and C on N. Net charges are in brackets, with any spin. With its electrons paired, each is taken at its usual charges, or, if it has none, at growing charges of both signs, up to one that is too great for it, and beyond 4 only as far as its ions' full charges lead. Unpaired electrons are tried where one of those states has a level for them. A listed state needn't be the defect's stable one anywhere in the gap, and at a high charge may include carriers that the host traps beside it. No molecular ion was calculated as an interstitial. The supercell has 80 atoms, and its images lie 10.3 Å apart. There, at one mean-value k-point, away from Γ, VASP relaxed 66 defect structures with PBEsol, and then, with r²SCAN, each defect's best at each charge that it held. A relaxation stops, often at its first step in the second functional, once it is predicted to gain under 4 meV more in the first or 8 meV in the second, and that gain is counted. One that runs out of steps may have up to 50 meV left. The size correction (after Kumagai and Oba) uses a static permittivity of 4.0 to 7.0 by axis.", "A limit is the Fermi level at which the first of these native defects costs nothing, and says nothing of whether a dopant dissolves or is shallow.", "The remaining notes are on the crystal's structure and ground state.", "The gap in r²SCAN is typically 20 to 30% too narrow, by our tests."], "caution": "The crystal's structure or ground state is in some doubt; see the notes after the results.", "values": {"host_band_gap_eV": 4.89, "p_type_limit_above_valence_band_eV": 1.43, "n_type_limit_below_conduction_band_eV": -0.01, "growth_for_these_limits": "the best for each doping"}, "structure": {"cell": {"a": 3.656, "c": 8.705}, "sites": [["Li", "4d", 0, 0.5, 0.25], ["C", "2a", 0, 0, 0], ["N", "4e", 0, 0, 0.141]], "relaxed_in": "r²SCAN", "starting_structure": "a measured one from the Crystallography Open Database"}, "ground_state": {"method": "r²SCAN", "program": "our DFT code", "energy_above_hull_meV_per_atom": 0, "magnetic_order": "none"}, "notes_on_the_results": {"notes": ["Aligned by the mean electrostatic potential, HSE06's valence-band top lies 0.53 eV below r²SCAN's, and its conduction-band bottom 0.29 eV above r²SCAN's, whose gap is 4.07 eV with the supercell's settings. The chemical potentials are bounded by the crystal's competing phases, calculated in our DFT code with r²SCAN at 0 K, and by N₂ at 1000 K and 1 bar, with free energies from CODATA and the NIST-JANAF tables. Any lower form of its own formula is ignored.", "p-type limit: 1.43 eV, counted from the valence-band top into the gap. With the Fermi level there, interstitial Li (+) costs nothing. This is in the growth that favours p-type doping most, with chemical potentials, counted from the elements at 0 K, of −0.88 eV for Li, 0.00 eV for C and −1.03 eV for N, in equilibrium with elemental C and N₂ gas at 1000 K and 1 bar.", "In that growth, with the Fermi level at the valence-band top, the formation energies, in the order in which the donors would pin it, are −1.43 eV for interstitial Li (+), −1.85 eV for the CN₂ vacancy (2+), −1.72 eV for Li on N (2+), −0.81 eV for the N vacancy (+), 0.22 eV for the CN₂ vacancy (+, spin 1/2), 3.50 eV for interstitial C (4+), 2.97 eV for interstitial C (3+, spin 1/2), 1.18 eV for Li on N (+, spin 1/2), 1.30 eV for N on C (+), 5.86 eV for interstitial N (3+), 4.67 eV for interstitial N (2+, spin 1/2), 10.23 eV for N on Li (4+), 7.96 eV for N on Li (3+, spin 1/2), 2.84 eV for interstitial N (+), 6.21 eV for N on Li (2+) and 6.24 eV for N on Li (+, spin 1/2). Where a defect costs more at a greater charge, by these energies it never takes that charge with the Fermi level in the gap. Interstitial Li (+) has 5 N at 2.16 to 2.42 Å and 4 Li at 2.38 Å.", "n-type limit: −0.01 eV, counted from the conduction-band bottom into the gap, and so inside the band. Only with the Fermi level there would the Li vacancy (−) and C on N (−) cost nothing. In a gap this wide, the error in that edge leaves it open whether n-type doping is hindered. This is in the growth that favours n-type doping most, with chemical potentials, counted from the elements at 0 K, of 0.00 eV for Li, −0.31 eV for C and −1.76 eV for N, in equilibrium with elemental Li.", "In that growth, with the Fermi level at the conduction-band bottom, the formation energies, in the order in which the acceptors would pin it, are 0.01 eV for the Li vacancy (−), 0.01 eV for C on N (−), 3.90 eV for interstitial N (3−), 2.85 eV for the C vacancy (2−), 2.88 eV for the N vacancy (2−, spin 1/2), 4.87 eV for N on Li (3−, spin 1/2), 3.36 eV for interstitial N (2−, spin 1/2), 3.56 eV for Li on N (2−, spin 1), 5.41 eV for Li on N (3−, spin 1/2), 1.94 eV for the N vacancy (−, spin 1), 7.87 eV for N on Li (4−), 8.10 eV for Li on N (4−), 4.35 eV for N on Li (2−), 2.89 eV for Li on N (−, spin 1/2), 2.93 eV for the C vacancy (−, spin 1/2), 4.26 eV for interstitial N (−) and 5.73 eV for N on Li (−, spin 1/2). Where a defect costs more at a greater charge, by these energies it never takes that charge with the Fermi level in the gap. Around the Li vacancy (−), its 4 nearest N (at first 2.06 Å away) move about 0.2 Å outwards.", "HSE06 often falls short in a gap this wide. DD-RSH-CAM, a hybrid whose exact exchange follows the crystal's screening in r²SCAN, puts the band edges 6.9 eV apart, by our DFT code and without spin–orbit coupling. With its edges in place of HSE06's, the same defects would give a p-type limit of 2.75 eV and an n-type limit of 0.68 eV. In our tests on four oxides and nitrides, published n-type limits lay within about 0.2 eV of DD-RSH-CAM's, and three p-type ones between the two hybrids'.", "The N vacancy (3+), the N vacancy (2+), Li on N (4+) and Li on N (3+) are left out, since each doesn't hold that charge here, and takes electrons from the valence band or from distant atoms. The N vacancy (3−), the C vacancy (4−), the C vacancy (3−) and Li on N (5−) are left out, since each doesn't hold that charge here, and gives electrons to the conduction band or to distant atoms. Whether a defect holds a charge was tested only in PBEsol or r²SCAN, so a state that is left out might be held with the Fermi level between r²SCAN's band edge and HSE06's. The n-type limit lies beyond r²SCAN's own band edge, so such a state could pin the Fermi level sooner. A hole or an electron in a wide orbital that is made of a band's own states is taken to move with that band's edge from r²SCAN to HSE06. The formation energies above include that change, which is 0.58 eV for Li on N (4−) and 0.29 eV for Li on N (3−, spin 1/2).", "The remaining notes are on the crystal's structure and ground state.", "Learned potentials relaxed some other structures of this formula and put them higher, and DFT didn't calculate them, so one may still be lower."]}, "run_times": {"this_property": ["Our DFT code, r²SCAN single point (5 atoms, 147 k-points): 4 s on 4 vCPUs (AMD EPYC).", "Our DFT code, HSE06 single point with band energies (5 atoms, 75 k-points, bands at 1 k-point): 4 s on 16 vCPUs (AMD EPYC).", "Our DFT code, r²SCAN single point with band energies (5 atoms, 432 k-points, bands at 4 k-points): 5 s on 4 vCPUs (AMD EPYC).", "Our DFT code, r²SCAN DFPT Γ-point phonons, permittivity and Born charges with their ground state (5 atoms, 147 k-points, further k-points of its own for the field's response): 12 s on 4 vCPUs (AMD EPYC).", "pydefect, finite-size charge corrections, 104 runs: 2 to 4 s each on 4 vCPUs, summing to 4.7 min.", "Our DFT code, r²SCAN DFPT permittivity and Born charges with their ground state (5 atoms, 147 k-points, further k-points of its own for the field's response): 6 s on 4 vCPUs (AMD EPYC).", "Our DFT code, RPA@r²SCAN dielectric matrix at one q-point with its ground state (5 atoms, 9 k-points, 522 empty bands, 150 eV screening cutoff): 4 s on 4 vCPUs (AMD EPYC).", "Our DFT code, DD-RSH-CAM single point (5 atoms, 75 k-points): 6 s on 16 vCPUs (AMD EPYC).", "Our DFT code, DD-RSH-CAM's screened stand-in single point with band energies (5 atoms, 75 k-points, bands at 1 k-point): 11 s on 16 vCPUs (AMD EPYC).", "Its runs, timed or not, include those on the perfect crystal, and any on an element, but not those behind its hull of competing phases."]}}